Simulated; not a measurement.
{"formula": "Ca3MgGa", "space_group": "Pm-3m", "property": "optical response and colour of a metal", "method": {"name": "r²SCAN", "program": "dft", "known_error": "In our tests on 21 metals, its reflectance near 633 nm missed the measured one by 4 percentage points in the median, but by 19 to 28 in copper, TiN and AuAl₂, and in an earlier test by 38 in VN."}, "notes": ["The spectrum is that of independent particles, without local fields or spin–orbit coupling. The free electrons' damping isn't calculated, but taken as 0.1 eV. The transitions between bands are smeared by 0.1 eV, and their lifetimes, which would smooth peaks and dips, are left out.", "A reflectance is a flat surface's at normal incidence, and the colour is that of its mirror reflection in daylight. They and ε are means over polarisations. The film is free-standing and has that mean ε, and the sunlight is AM1.5G. The sphere is far smaller than the wavelength, and a value for a range is a mean over photon energy. The dip is the lowest clear local minimum from 390 to 750 nm, and its place is only rough.", "The lowest plasmon is taken as the first energy at which ε₁ rises through zero with an ε₂ under 2, or under 5 if that zero is sharp. The strongest peak of energy loss can lie far higher. Over 8 eV ε₁ often grazes zero, so the plasmon can be many eV wide, and another zero could have counted. Its energy hasn't been tested against measurement."], "values": {"unscreened_plasma_energy_of_free_electrons_eV": 3.22, "lowest_plasmon_eV": 10.34, "interband_onset_eV": null, "reflectance_percent": {"450 nm": 50, "550 nm": 51, "633 nm": 63, "650 nm": 67}, "permittivity_at_633_nm": {"ε1": -6.4, "ε2": 6.2}, "dip_in_reflectance": {"wavelength_nm": 500, "reflectance_percent": 39}, "interband_ε2": {"0.5 eV": 60, "0.75 eV": 49, "1 eV": 30, "1.25 eV": 20, "1.5 eV": 16, "2 eV": 6.1, "3 eV": 7.0, "5 eV": 3.2}, "plasmonic_quality_−ε1/ε2_at_633_nm": 1.0, "colour_CIELAB": {"L*": 76, "a*": 11, "b*": 3, "C*": 11}, "sunlight_absorbed_by_an_opaque_piece_percent": 37, "daylight_through_a_10_nm_film_percent": 51, "absorption_of_a_small_sphere_in_water_um2_per_um3": {"400 to 700 nm": 34, "700 to 1350 nm": 5.9}, "mean_interband_ε2_from_800_to_2500_nm": 34}, "structure": {"cell": {"a": 7.673}, "sites": [["Ca", "1a", 0, 0, 0], ["Ca", "8g", 0.2708, 0.2708, 0.2708], ["Mg", "3d", 0.5, 0, 0], ["Ga", "3c", 0, 0.5, 0.5]], "relaxed_in": "r²SCAN", "starting_structure": "a calculated one from the Alexandria database"}, "ground_state": {"method": "r²SCAN", "program": "dft", "energy_above_hull_meV_per_atom": 84, "magnetic_order": "none"}, "notes_on_the_results": {"notes": ["With the transitions between bands, the lowest plasmon lies at 10.34 eV, where the mean ε₁ rises through zero and ε₂, with the free electrons' part, is 0.23.", "Up to 8 eV, the mean ε₂ of the transitions between bands has a local peak of 9.5 at 2.6 eV. It is already over 1 at 0.3 eV, the lowest energy that is looked at, so no onset is given. A clear window, in which it stays under 1 just above the plasmon, is looked for only where the plasmon lies under 5 eV.", "Between 0.5 and 5 eV, a small sphere of it in water absorbs with its most prominent peak at 2.32 eV, where its cross-section for each volume is 41 μm² per μm³ and ε is −2.7 + 5.9i. By 5 eV that cross-section has risen further, to 132. The sphere's plasmon needs ε₁ near −3.5 and a small ε₂."]}, "run_times": {"this_property": ["r²SCAN single point with independent-particle optics (15 atoms, 128 k-points, 248 bands, k·p interpolation between the k-points): 3.5 min on 4 vCPUs (Intel Xeon)."]}}